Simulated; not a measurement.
{"formula": "C6H4N4O3Zn", "space_group": "P2_1/c", "property": "Bader charges", "method": {"name": "r²SCAN+rVV10, with Bader's analysis of the density", "program": "our DFT code", "known_error": "In our tests on over 100 crystals, our DFT code's and VASP's mean charges of an element differed by 0.01 e in the median, and by about 0.3 e at most, in perchlorates, where our DFT code's match a calculation with all the electrons."}, "notes": ["Sites are numbered by element in the order of the structure's list, and are given only where an element's atoms differ by 0.05 e or more.", "A Bader charge is not an oxidation state: in a salt it's usually smaller, and in an alloy it also counts how the atoms share the space.", "Our own script averages the atoms' charges, and gives any maximum of the density on a bond between two like atoms of a non-metal or metalloid to those atoms.", "The remaining notes are on the crystal's structure and ground state.", "r²SCAN makes azides too stable beside N₂. So an azide can seem stable though the real one would release energy by giving off N₂.", "The gap in r²SCAN+rVV10 is typically 20 to 30% too narrow, by our tests."], "structure": {"cell": {"a": 8.023, "b": 6.039, "c": 15.501, "beta": 99.05}, "sites": [["Zn", "4e", 0.0827, 0.0982, 0.2287], ["C", "4e", 0.1175, 0.6396, 0.9123], ["C", "4e", 0.1983, 0.7058, 0.5627], ["C", "4e", 0.2103, 0.6235, 0.0042], ["C", "4e", 0.3161, 0.0552, 0.5295], ["C", "4e", 0.397, 0.6174, 0.1684], ["C", "4e", 0.41, 0.0563, 0.6126], ["O", "4e", 0.0068, 0.7109, 0.3964], ["O", "4e", 0.1616, 0.5051, 0.8585], ["O", "4e", 0.2884, 0.5469, 0.699], ["N", "4e", 0.1285, 0.0899, 0.7757], ["N", "4e", 0.2472, 0.0575, 0.8327], ["N", "4e", 0.291, 0.7124, 0.6431], ["N", "4e", 0.3609, 0.022, 0.8852], ["H", "4e", 0.1207, 0.56, 0.5482], ["H", "4e", 0.3265, 0.1884, 0.484], ["H", "4e", 0.4689, 0.63, 0.2333], ["H", "4e", 0.4964, 0.1898, 0.634]], "relaxed_in": "r²SCAN+rVV10", "starting_structure": "a measured one from the Crystallography Open Database"}, "values": {"mean_charges_e": {"Zn": 1.37, "C": 0.45, "O": -1.08, "N": -0.36, "H": 0.15}, "charges_of_unlike_sites_e": {"C1": 1.76, "C2": 0.44, "C3": 0.02, "C4": 0.0, "C5": 0.43, "C6": 0.04, "O1": -1.27, "O2": -1.27, "O3": -0.7, "N1": -0.47, "N2": -0.2, "N3": -0.74, "N4": -0.01, "H1": 0.18, "H2": 0.13, "H3": 0.15, "H4": 0.12}, "mean_basin_volumes_Å3": {"Zn": 10.2, "C": 9.4, "O": 15.1, "N": 12.7, "H": 5.3}}, "ground_state": {"method": "r²SCAN+rVV10", "program": "our DFT code", "energy_above_hull_meV_per_atom": 365, "magnetic_order": "none"}, "run_times": {"this_property": ["Our DFT code, r²SCAN+rVV10 single point with Bader charges (72 atoms, 48 k-points): 62 s on 16 vCPUs (AMD EPYC)."]}}